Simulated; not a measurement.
{"formula": "Sr2NiF8", "space_group": "C2/m", "property": "band gap under pressure", "method": {"name": "r²SCAN+U (U = 2.4 eV on Ni), from cells of slightly less and more volume with the shape and atoms relaxed, at 0 K", "program": "dft", "known_error": "In our tests of r²SCAN on nine mostly stiff crystals without moments, the gap's dE/d ln V was on average 1.0 eV from the measured one and its dE/dP 7 meV per GPa, though a soft crystal's error per GPa can be many times that."}, "notes": ["The remaining notes are on the crystal's structure and ground state.", "In a compound of low-spin Fe, Co or Ni without moments, the gap in r²SCAN+U can be too wide as well as too narrow."], "caution": "Some of these results are doubtful; see the notes after them.", "structure": {"cell": {"a": 9.806, "b": 7.458, "c": 4.65, "beta": 109.89}, "sites": [["Sr", "4i", 0.3352, 0, 0.6445], ["Ni", "2a", 0, 0, 0], ["F", "4i", 0.11, 0, 0.7706], ["F", "4i", 0.4072, 0, 0.1943], ["F", "8j", 0.1161, 0.1668, 0.2375]], "relaxed_in": "r²SCAN+U (U = 2.4 eV on Ni)", "starting_structure": "a calculated one from the Alexandria database"}, "values": {"gap_slope_with_pressure_meV_per_GPa": -17.4, "gap_slope_with_log_volume_eV": 1.03, "least_direct_gap_slope_with_log_volume_eV": 0.95, "hydrostatic_bulk_modulus_GPa": 59.3}, "ground_state": {"method": "r²SCAN+U", "program": "dft", "energy_above_hull_meV_per_atom": 52, "band_gap_eV": 1.6, "magnetic_order": "none"}, "notes_on_the_results": {"notes": ["With 2% less and more volume (steps of 0.02 in ln V), and the shape and atoms relaxed, the pressure changes by +1.26 and −1.11 GPa, which is a bulk modulus of 59.3 GPa. Each 1% of volume changes a by 0.28%, b by 0.50% and c by 0.25%, and the angles too.", "The r²SCAN+U gap changes by −19 meV when squeezed and by +23 meV when stretched, so dE/d ln V is 1.03 eV and dE/dP is −17.4 meV per GPa.", "The least direct gap changes by −17 meV when squeezed and by +21 meV when stretched, so its dE/d ln V is 0.95 eV and its dE/dP is −16.1 meV per GPa.", "In this method a strain lowers the structure's energy, so it is mechanically unstable, and these results are for it with its symmetry kept.", "A slope of under 1 eV in the volume is within the method's error, so even its sign is unsure."]}, "run_times": {"this_property": ["r²SCAN+U relaxation in a fixed cell, 7 runs (11 atoms, 256 k-points): from 9 s (2 steps) to 19 s (4 steps) on 16 vCPUs (Intel Xeon), summing to 1.8 min.", "r²SCAN+U single point with band energies, 3 runs (11 atoms, 256 k-points): from 10 s (bands at 69 k-points) to 15 s (bands at 72 k-points) on 16 vCPUs (Intel Xeon), summing to 37 s.", "Together these used 39 vCPU-minutes."]}}